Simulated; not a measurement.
{"formula": "NbVO4", "space_group": "Cmm2", "property": "phonon spectrum", "method": {"name": "harmonic phonons by finite displacements in r²SCAN+U", "program": "Our DFT code for the forces and phonopy 4.13 for the interpolation, with our own scripts for the force constants and sums", "known_error": "In our tests of r²SCAN, 11 of 136 crystals with a measured structure had an imaginary mode, and in 7 crystals whose lowest mode was at 20i to 73i cm⁻¹, VASP's lay within 9 cm⁻¹ of it."}, "notes": ["The force constants are from frozen waves at 10 distinct wavevectors, on a superlattice that is at least 9 Å across.", "Its magnetic state has less symmetry than its space group, as has any distortion that comes with it, which can split modes, and where it makes two kinds of one named point, the softer is listed.", "The LO–TO splitting is from Born charges and ε∞ found by perturbation theory in our DFT code with PBEsol+U, on the crystal as relaxed in PBEsol+U, with a U of 2.4 eV on V, so the longitudinal modes and the highest frequency are less sure than the rest.", "The optical frequencies at Γ are without the shift of the longitudinal modes.", "The zone's boundary is listed only where a wave doubles the cell.", "The dispersion's lines are in the reciprocal axes of the conventional cell, and run from Γ up to the wave that doubles the primitive cell. A point with * is interpolated, which is least sure for the lowest branches, and can make a real mode imaginary. At ζ = 0 the longitudinal modes have their shift for that direction. On a superlattice under 10 Å across, a low mode with * can be off by half or more, as one was in our test of HfVGe. The moments make some equivalent directions unlike. Each line is only one of those, and its indices don't say which.", "A negative frequency is an imaginary one.", "Wavevectors q are in the reciprocal axes of the conventional cell.", "The remaining notes are on the crystal's structure and ground state.", "In our tests on oxides, the gap in r²SCAN with a U missed measured ones by 0.5 eV on average, and was about as often too wide as too narrow.", "r²SCAN+U can choose the wrong magnetic order, or give one to a crystal that really has none."], "caution": "Some of these results are doubtful; see the notes after them.", "values": {"has_imaginary_modes": true, "most_imaginary_frequency_cm-1": -56, "most_imaginary_at": "q = (1, 0, 1/2)", "highest_frequency_cm-1": 800, "optical_frequencies_at_gamma_cm-1": [125, 144, 250, 284, 299, 323, 357, 372, 383, 415, 426, 498, 598, 605, 796], "highest_longitudinal_frequency_at_gamma_cm-1": 800, "frequencies_at_zone_boundary_cm-1": {"q = (1, 0, 1/2)": [-56, 167, 181, 220, 226, 276, 278, 291, 308, 368, 369, 378, 432, 468, 515, 557, 617, 780], "q = (0, 0, 1/2)": [-41, 195, 220, 257, 287, 297, 302, 315, 323, 331, 356, 367, 434, 449, 521, 552, 672, 763], "q = (1/2, 1/2, 1/2)": [22, 142, 189, 236, 252, 260, 287, 301, 363, 375, 383, 388, 422, 502, 561, 582, 620, 755], "q = (1/2, 1/2, 0)": [74, 159, 174, 179, 204, 241, 273, 286, 296, 342, 378, 405, 420, 423, 562, 608, 777, 781], "q = (1, 0, 0)": [87, 92, 99, 160, 240, 266, 267, 308, 331, 333, 348, 405, 410, 437, 488, 624, 755, 783]}, "dispersion_cm-1": {"(ζ, 0, 0)": {"ζ = 0": [0, 0, 0, 125, 144, 283, 299, 315, 349, 357, 373, 399, 415, 426, 598, 605, 734, 796], "ζ = 1/12*": [-14, 25, 45, 127, 146, 283, 295, 317, 349, 360, 372, 397, 415, 426, 598, 604, 735, 796], "ζ = 1/4*": [39, 61, 115, 146, 161, 273, 287, 322, 346, 366, 373, 385, 416, 422, 597, 605, 745, 797], "ζ = 1/2*": [75, 91, 167, 198, 202, 244, 286, 299, 329, 352, 378, 394, 416, 419, 569, 613, 765, 790], "ζ = 3/4*": [85, 101, 156, 170, 229, 267, 274, 285, 322, 341, 365, 409, 417, 424, 515, 621, 767, 781], "ζ = 1": [87, 92, 99, 160, 240, 266, 267, 308, 331, 333, 348, 405, 410, 437, 488, 624, 755, 783]}, "(0, ζ, 0)": {"ζ = 0": [0, 0, 0, 125, 144, 256, 291, 299, 357, 369, 383, 415, 426, 436, 500, 605, 731, 796], "ζ = 1/4*": [-27, 33, 79, 132, 159, 259, 275, 300, 355, 362, 377, 420, 428, 429, 499, 600, 741, 794], "ζ = 1/3*": [-27, 47, 95, 143, 170, 255, 269, 301, 354, 358, 373, 423, 424, 430, 498, 599, 747, 792], "ζ = 1/2*": [25, 68, 117, 177, 194, 220, 273, 303, 347, 353, 362, 414, 426, 431, 496, 601, 756, 788], "ζ = 3/4*": [75, 81, 144, 147, 226, 235, 278, 307, 334, 342, 350, 406, 416, 437, 490, 614, 759, 783], "ζ = 1": [87, 92, 99, 160, 240, 266, 267, 308, 331, 333, 348, 405, 410, 437, 488, 624, 755, 783]}, "(0, 0, ζ)": {"ζ = 0": [0, 0, 0, 143, 179, 250, 284, 323, 357, 372, 383, 415, 426, 498, 527, 598, 697, 800], "ζ = 1/8*": [56, 64, 118, 160, 216, 244, 272, 324, 360, 369, 379, 408, 437, 490, 525, 590, 697, 793], "ζ = 1/4*": [80, 122, 204, 216, 237, 253, 287, 317, 322, 366, 388, 400, 450, 460, 523, 572, 691, 782], "ζ = 3/8*": [49, 168, 242, 258, 259, 266, 286, 303, 338, 360, 366, 385, 432, 448, 523, 557, 678, 770], "ζ = 1/2": [-41, 195, 220, 257, 287, 297, 302, 315, 323, 331, 356, 367, 434, 449, 521, 552, 672, 763]}}, "density_of_states": {"bin_width_cm-1": 40, "percent_of_modes": [1, 2, 4, 5, 6, 8, 10, 10, 9, 10, 8, 5, 3, 3, 4, 3, 1, 1, 2, 6], "percent_imaginary": 0.6}, "mean_frequency_cm-1": null, "zero_point_energy_meV_per_atom": null, "vibrational_entropy_J_per_K_mol_atoms": null, "isochoric_heat_capacity_J_per_K_mol_atoms": null}, "structure": {"cell": {"a": 6.504, "b": 6.677, "c": 3.077}, "sites": [["Nb", "2a", 0, 0, 0], ["V", "2b", 0, 0.5, 0.4561], ["O", "4d", 0.3003, 0, 0.9463], ["O", "4e", 0, 0.1953, 0.4558]], "relaxed_in": "r²SCAN+U (U = 1 eV on V)", "starting_structure": "a calculated one from the Materials Project"}, "ground_state": {"method": "r²SCAN+U", "program": "our DFT code", "energy_above_hull_meV_per_atom": 34, "magnetic_order": "antiferromagnetic"}, "notes_on_the_results": {"notes": ["There are imaginary modes at 2 of the 10 wavevectors that were calculated. The lowest calculated mode is 56i cm⁻¹ at q = (1, 0, 1/2). It has 85% of its kinetic energy on Nb and 14% on O, and moves the atoms mostly along b. Nb moves furthest. So the crystal would distort at 0 K, unless zero-point motion prevents it. Heat can make such a structure stable, which harmonic phonons can't show.", "The sums over the modes don't count as values, since they need every mode to be real. With every imaginary mode, which is 0.6% of all, taken as a real one of the same size, the sums over the zone give a mean frequency of 367 cm⁻¹, a zero-point energy of 68.3 meV per atom, and at 298 K an entropy of 18.0 and a heat capacity of 19.0 J/(K·mol of atoms).", "The forces are those of its calculated antiferromagnetic order at 0 K.", "Its d or f orbitals are ordered, and how its modes split depends on which of their states the search found.", "The remaining notes are on the crystal's structure and ground state.", "The crystal lies 34 meV per atom above another structure of this formula, one from OQMD in space group C2/m."]}, "run_times": {"this_property": ["Our DFT code, r²SCAN+U single point, 132 runs (spin-polarised): from 36 s (12 atoms, 400 k-points) to 8.3 min (48 atoms, 100 k-points) on 16 vCPUs (AMD EPYC), summing to 6.2 h.", "Our DFT code, PBEsol+U single point, 5 runs (12 atoms, spin-polarised): from 10 s (36 k-points, light settings) to 41 s (288 k-points) on 4 vCPUs (AMD EPYC), summing to 95 s.", "Our DFT code, PBEsol+U search for the lowest filling of the orbitals, 2 runs (12 atoms, 30 k-points, spin-polarised, light settings): 6 to 67 s each on 4 vCPUs (AMD EPYC).", "Our DFT code, PBEsol+U relaxation, 2 runs (12 atoms, spin-polarised): 21 s (140 k-points, 7 steps) and 28 s (288 k-points, 2 steps) on 16 vCPUs (AMD EPYC).", "Our DFT code, PBEsol+U single point with band energies, 2 runs (12 atoms, 288 k-points, spin-polarised): 16 s (bands at 21 k-points) and 29 s (bands at 223 k-points) on 16 vCPUs (AMD EPYC).", "Our DFT code, PBEsol+U DFPT permittivity and Born charges with their ground state (12 atoms, 160 k-points, 320-point k-mesh for the field's response in a reduced basis, 448-point k-mesh for the sum of the electric susceptibility, spin-polarised): 2.6 min on 16 vCPUs (AMD EPYC).", "phonopy, phonon spectrum and thermal properties from given force constants (6 atoms): 2 s on 4 vCPUs (Intel Xeon).", "phonopy, phonon density of states from given force constants (6 atoms): 2 s on 4 vCPUs (Intel Xeon).", "phonopy, phonon dispersion from given force constants (6 atoms): 2 s on 4 vCPUs (Intel Xeon).", "Together these used 101 vCPU-hours."]}}